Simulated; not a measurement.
{"formula": "Ti6CuSb2", "space_group": "P-62m", "property": "orbital make-up of the electronic states", "method": {"name": "r²SCAN, with Löwdin's projections of the states", "program": "our DFT code", "known_error": "In our tests on 61 crystals, our DFT code and VASP agreed within 0.05 eV on a centre and 1 point on a share nine times in ten, but another choice of orbitals often changes a share by 10 to 60% of itself, and typically moves a centre by 0.1 eV, or by 0.3 for an early metal's d and 0.7 for a metal's p."}, "notes": ["Our DFT code projects the states on free atoms' orbitals, made orthogonal by Löwdin's method, and our own script averages over energy, so counts and shares are approximate.", "A shell's centre is the mean energy of the middle 80% of its filled states, over all its element's atoms, and its marks are the means around their 10% and 90% points. Its count includes its share of the bonds, so a formally empty shell has one too.", "Energies are from the Fermi level, and states are counted down to −12 eV, or −17 for Ti 3d, Sb 5s and Sb 5p. A shell may have gaps between its marks, so its centre is a mean and needn't be a level. Weight in a distant band can pull a mark far out, and the centre too.", "Densities of states are of both spins, and are converged to about 5%, except beside narrow peaks and in dips. Those at the Fermi level are averaged over about 0.1 eV, so beside a steep edge they take in its tail.", "The rest of the states lies in shells that aren't named, such as most elements' outer s, or in no orbital, as between the atoms. Most metals' empty p shells aren't projected on, so their neighbours' counts and shares take in part of that weight.", "These states are calculated without spin–orbit coupling, which would split Sb 5p."], "caution": "The crystal's structure or ground state is in some doubt; see the notes after the results.", "structure": {"cell": {"a": 7.195, "c": 3.543}, "sites": [["Ti", "3f", 0.3951, 0, 0], ["Ti", "3g", 0.7608, 0, 0.5], ["Cu", "1a", 0, 0, 0], ["Sb", "2d", "1/3", "2/3", 0.5]], "relaxed_in": "r²SCAN", "starting_structure": "a calculated one from the Open Quantum Materials Database"}, "values": {"filled_shells": {"Ti 3d": {"electrons_per_atom": 3.0, "centre_eV": -1.38, "lower_mark_eV": -4.2, "upper_mark_eV": -0.3}, "Cu 3d": {"electrons_per_atom": 9.5, "centre_eV": -3.98, "lower_mark_eV": -4.3, "upper_mark_eV": -3.5}, "Sb 5s": {"electrons_per_atom": 1.5, "centre_eV": -10.44, "lower_mark_eV": -11.3, "upper_mark_eV": -7.5}, "Sb 5p": {"electrons_per_atom": 3.8, "centre_eV": -3.81, "lower_mark_eV": -5.5, "upper_mark_eV": -1.7}}, "states_at_the_fermi_level_per_eV_per_atom": 0.75, "mean_states_per_eV_per_atom_in_ranges_from_the_fermi_level": {"−1.5 to 0 eV": 1.1, "−0.3 to 0 eV": 0.83, "0 to 0.3 eV": 0.74, "0 to 1.5 eV": 0.95}, "shares_at_the_fermi_level_percent": {"Ti 3d": 90, "Cu 3d": 3, "Sb 5p": 1, "the rest": 6}, "states_at_the_fermi_level_per_eV_per_atom_of_its_element": {"Ti 3d": 1.02, "Cu 3d": 0.2, "Sb 5s": 0.005, "Sb 5p": 0.043}}, "ground_state": {"method": "r²SCAN", "program": "our DFT code", "energy_above_hull_meV_per_atom": 22, "magnetic_order": "antiferromagnetic", "kind_of_order_is_decided_in_this_method": false}, "notes_on_the_results": {"notes": ["Within 1.5 eV of the Fermi level the density of states, per eV and atom and averaged over about 0.1 eV, is highest (1.77) at −0.65 eV. It stays above half of that from −1.03 to −0.28 eV. Within 1.5 eV of the Fermi level it is lowest (0.46) at +0.40 eV.", "The remaining notes are on the crystal's structure and ground state.", "The magnetic order is undecided, since the lowest states are too close to rank with confidence. Only some starts reach its moments, and DFT often gives such a metal moments that the real one lacks, so this one's may not be real."]}, "run_times": {"this_property": ["Our DFT code, r²SCAN single point with density of states, 2 runs (18 atoms, 11×11×11 k-mesh for the density of states, spin-polarised): 4.1 min (6×6×6 k-mesh) and 7.4 min (9×9×9 k-mesh) on 16 vCPUs (AMD EPYC)."]}}